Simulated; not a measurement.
{"formula": "C20H18O2", "space_group": "P-1", "property": "spin–orbit splittings at the band edges", "method": {"name": "r²SCAN with spin–orbit coupling", "program": "dft", "known_error": "In our tests on 11 semiconductors with no atom heavier than tellurium, r²SCAN's split-off energies were typically 5% under the measured ones (in Carrier and Wei, arXiv:cond-mat/0403409), while its gaps are usually too narrow, and its spin splittings have had only one test against measurement (Sakano et al., arXiv:1205.3005)."}, "notes": ["The bands, and so the gap, were made self-consistent with spin–orbit coupling, with no atom moved.", "The crystal has an inversion, which with time reversal keeps every level twofold, so no band's spins are split.", "Coordinates of k are in the reciprocal axes of the conventional cell.", "The remaining notes are on the crystal's structure and ground state.", "In a crystal of molecules, the gap in r²SCAN+rVV10 was typically 35 to 45% narrower than by G₀W₀ in our tests."], "values": {"r²SCAN_gap_without_the_coupling_eV": 3.78, "r²SCAN_gap_with_the_coupling_eV": 3.78, "valence_top_at": "near k = (0.21, 0.5, −0.29)", "conduction_bottom_at": "zone-boundary point k = (0, 0.5, 0.5)", "valence_spin_splitting_meV": 0, "valence_spin_splitting_coefficient_α_eV_Å": 0, "conduction_spin_splitting_meV": 0, "conduction_spin_splitting_coefficient_α_eV_Å": 0}, "structure": {"cell": {"a": 7.559, "b": 9.067, "c": 10.919, "alpha": 84.6, "beta": 84.79, "gamma": 69.09}, "sites": [["C", "2i", -0.0054, 0.2719, 0.1012], ["C", "2i", 0.0155, 0.3889, 0.7616], ["C", "2i", 0.0349, 0.3152, 0.231], ["C", "2i", 0.056, 0.734, 0.2232], ["C", "2i", 0.0996, 0.4576, 0.2111], ["C", "2i", 0.1431, 0.6003, 0.5617], ["C", "2i", 0.1512, 0.6483, 0.6879], ["C", "2i", 0.1693, 0.0591, 0.3705], ["C", "2i", 0.1764, 0.1738, 0.0314], ["C", "2i", 0.1962, 0.1726, 0.2828], ["C", "2i", 0.242, 0.7066, 0.1782], ["C", "2i", 0.2837, 0.4876, 0.5062], ["C", "2i", 0.2854, 0.4318, 0.1635], ["C", "2i", 0.3233, 0.9308, 0.4114], ["C", "2i", 0.3411, 0.23, 0.0087], ["C", "2i", 0.3555, 0.5554, 0.147], ["C", "2i", 0.381, 0.1516, 0.2333], ["C", "2i", 0.4045, 0.2676, 0.1306], ["C", "2i", 0.4654, 0.9753, 0.7242], ["C", "2i", 0.4936, 0.085, 0.6342], ["H", "2i", 0.0154, 0.6641, 0.5132], ["H", "2i", 0.0334, 0.1481, 0.7526], ["H", "2i", 0.0277, 0.0703, 0.4079], ["H", "2i", 0.0684, 0.616, 0.9545], ["H", "2i", 0.0882, 0.8968, 0.9371], ["H", "2i", 0.1603, 0.3644, 0.7251], ["H", "2i", 0.1906, 0.7538, 0.6812], ["H", "2i", 0.2661, 0.557, 0.7357], ["H", "2i", 0.276, 0.4592, 0.413], ["H", "2i", 0.2968, 0.8027, 0.1677], ["H", "2i", 0.3014, 0.3361, 0.9454], ["H", "2i", 0.3003, 0.8432, 0.4794], ["H", "2i", 0.3244, 0.9863, 0.7631], ["H", "2i", 0.4126, 0.4214, 0.5524], ["H", "2i", 0.3733, 0.1815, 0.5986], ["H", "2i", 0.4572, 0.1368, 0.9643], ["H", "2i", 0.4467, 0.7438, 0.8849], ["H", "2i", 0.5008, 0.5307, 0.1102], ["O", "2i", 0.1305, 0.8111, 0.8817], ["O", "2i", 0.1871, 0.0461, 0.9981]], "relaxed_in": "r²SCAN+rVV10", "starting_structure": "a measured one from the Crystallography Open Database"}, "ground_state": {"method": "r²SCAN+rVV10", "program": "dft", "energy_above_hull_meV_per_atom": 181, "magnetic_order": "none"}, "notes_on_the_results": {"notes": ["Without the coupling, neither edge is a threefold level that lies clear of the other bands, so no split-off energy is given."]}, "run_times": {"this_property": ["r²SCAN single point, 2 runs (80 atoms): 13 s (18 k-points) and 39 s (60 k-points) on 16 vCPUs (Intel Xeon).", "r²SCAN single point with band energies, 3 runs (80 atoms, 18 k-points): from 22 s (bands at 30 k-points) to 48 s (bands at 66 k-points) on 16 vCPUs (Intel Xeon), summing to 95 s.", "r²SCAN+SOC single point with band energies (80 atoms, 18 k-points, with a search for the band edges over many further k-points): 34 s on 16 vCPUs (Intel Xeon).", "Together these used 48 vCPU-minutes."]}}